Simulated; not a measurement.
{"formula": "RbBaNpS4", "space_group": "I4mm", "property": "electric field gradients and quadrupole couplings", "method": {"name": "r²SCAN+rVV10", "program": "dft", "known_error": "In our tests on 74 crystals, none a known magnet or with a U, 83 quadrupole couplings lay typically 10% from the measured ones, but small ones can be far off, and in four salts with nearly degenerate d orbitals Fe's Mössbauer splittings were mostly 1.6 to 3 times too large."}, "notes": ["The gradients are for atoms at rest. Vzz is the tensor's principal value of largest size. A coupling is the size of eQVzz/h, for the isotope's tabulated quadrupole moment Q (Stone, IAEA, INDC(NDS)-0833, 2021). A site's number counts its element's sites in the structure's order.", "Spin–orbit coupling is left out, which can move the gradients at and beside Np. In our tests it moved some heavy elements' by next to nothing, and Bi's in Bi₂Se₃ by over half.", "The remaining notes are on the crystal's structure and ground state.", "A partly filled 5f shell has several states in r²SCAN, and a calculation can end in one that is up to 0.1 eV per atom above the lowest, with another gap and another ranking of the magnetic orders.", "The ground state's moments on neptunium are the spins alone, without the orbital moments that spin–orbit coupling brings. The real moments on neptunium, and their order, may be quite different, or they may vanish.", "r²SCAN puts the filled 5f levels of neptunium too high and the empty ones too low, so the real gap may be much wider than r²SCAN's.", "The ground state's two gaps alone don't show whether spin–orbit coupling has inverted the bands.", "With spin–orbit coupling a gap in r²SCAN+rVV10 is usually too narrow, unless the bands are inverted, so it needn't be nearer the real one than the gap without.", "r²SCAN+rVV10 can choose the wrong magnetic order, or give one to a crystal that really has none."], "caution": "Some of these results are doubtful; see the notes after them.", "structure": {"cell": {"a": 5.196, "c": 15.75}, "sites": [["Rb", "2a", 0, 0, 0], ["Ba", "2a", 0, 0, 0.2776], ["Np", "2a", 0, 0, 0.6376], ["S", "2a", 0, 0, 0.4787], ["S", "2a", 0, 0, 0.7986], ["S", "4b", 0, 0.5, 0.1471]], "relaxed_in": "r²SCAN+rVV10", "starting_structure": "a calculated one from the Alexandria database"}, "values": {"sites": {"Rb": {"Vzz_1e21_V_per_m2": -0.91, "asymmetry": 0.07, "Vzz_axis": "along c (towards a neighbouring S)", "isotope": "87Rb", "quadrupole_coupling_size_MHz": 2.95, "highest_NQR_line_MHz": 1.48}, "Ba": {"Vzz_1e21_V_per_m2": -4.48, "asymmetry": 0.04, "isotope": "137Ba", "quadrupole_coupling_size_MHz": 25.6, "highest_NQR_line_MHz": 12.8}, "Np": {"Vzz_1e21_V_per_m2": null}, "S1": {"Vzz_1e21_V_per_m2": 0.81, "asymmetry": 0.95, "isotope": "33S", "quadrupole_coupling_size_MHz": 1.35, "highest_NQR_line_MHz": 0.771}, "S2": {"Vzz_1e21_V_per_m2": -0.62, "asymmetry": 0.79, "isotope": "33S", "quadrupole_coupling_size_MHz": 1.04, "highest_NQR_line_MHz": 0.571}, "S3": {"Vzz_1e21_V_per_m2": -1.86, "asymmetry": 0.31, "isotope": "33S", "quadrupole_coupling_size_MHz": 3.13, "highest_NQR_line_MHz": 1.59}}}, "ground_state": {"method": "r²SCAN+rVV10", "program": "dft", "energy_above_hull_meV_per_atom": 84, "magnetic_order": "antiferromagnetic", "kind_of_order_is_decided_in_this_method": false}, "notes_on_the_results": {"notes": ["In 10²¹ V/m², Vzz comes out as +6.36 (asymmetry 0.83) at Np. That isn't given as a value, since the f shell may be partly filled, and this calculation can't be relied on for which of its orbitals are filled.", "The gradients are those of the magnetic state, whose order, uneven filling of the orbitals or slight distortion can give a site a gradient or an asymmetry that the structure's symmetry forbids. Where it makes a site's atoms differ, the largest is given. Vzz runs from −1.86 to +1.76 at S3. An NQR line leaves out the hyperfine field of that order, which would split it.", "Where the asymmetry is near 1, Vzz's sign and axis say little.", "The remaining notes are on the crystal's structure and ground state.", "The magnetic order is undecided, since the states that were compared may fill their orbitals differently.", "In its magnetic order, a distortion strains the crystal by up to 0.5% and shifts atoms by up to 0.02 Å, which is averaged out in the structure that is given."]}, "run_times": {"this_property": ["r²SCAN+rVV10 single point with electric field gradients (14 atoms, 108 k-points, spin-polarised): 2.2 min on 16 vCPUs (Intel Xeon)."]}}